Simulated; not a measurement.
{"film": "amorphous In–Ga oxide (In:Ga = 2:1)", "defect": "one H in an oxygen vacancy", "method": "Plane-wave PAW DFT in VASP 6.6.1, with the potentials In_d, Ga_d_GW, Zn, O and H, at 450 eV, in a periodic amorphous cell of about 72 metal atoms, made self-consistent at the one k-point (¼, ¼, ¼). Each run begins with a rough one in PBEsol, which in a charged cell gives a BRMIX warning, as it starts from neutral atoms. Every run is a single point at a structure that r²SCAN relaxed in our DFT code, in a cell that a learned potential had quenched. A defect's structure is a minimum from a search about one site. It needn't be the lowest there, nor its charge the stable one. The cell has one defect for about 100 O, and a uniform background cancels any charge. Its O are matched to the perfect film's by the least movement, which also names any vacant site, and a distance from the defect is from the nearest of that site and its H. r²SCAN and LAK are meta-GGAs, and HSE06 is a screened hybrid. A shift is a core electron's binding energy, as XPS sees it, less its element's mean in the perfect cell. An initial-state shift has no hole, and is that of the depth of r²SCAN's 1s level, for the metals too. A shift with the hole comes from the cost in total energy of taking an electron from one atom's O 1s, In 3d, Ga 2p or Zn 2p shell and out of the cell, while the valence electrons relax, without spin, and the atoms and the other core electrons are held. That cost less the 1s level's depth is set against its mean over eight O, or two atoms of that metal, drawn at random from the perfect cell, and the difference is added to the initial-state shift. A defect's cell is aligned with the perfect one on the levels of the half of the atoms that lie furthest from the defect. The atoms described are any hydroxyl's O, the nearest metal to any H on metal and, where electrons are trapped, the nearby metal or pair of metals whose spheres gain most s electrons in r²SCAN. Beside an H, those must also match the metals that hold the electrons in our DFT code. If that leaves no O or no metal, the most changed one is added, which is that within 4 Å whose 1s level the defect moves most, up or down. In, Ga and Zn count as bonded to O within 2.65, 2.35 and 2.5 Å, and to H within 2.45, 2.2 and 2.25, and H to O within 1.3.", "film's_making": "The film is modelled by 8 cubic, periodic and stoichiometric cells of 180 atoms, with no surface and no hydrogen of their own. A learned potential cooled each from a melt, at 10 K/ps from 1,900 to 700 K, at no pressure. r²SCAN relaxed the cells to zero pressure, though a cube keeps a shear stress of about 1 GPa, and aged them: it put a vacancy (neutral, and +2) or a proton at each O, or a hydride beside each metal atom, relaxed, undid that and relaxed again, and kept any form that was over 0.04 eV lower with no O–O or metal–metal bond. A wider search can still find lower ones. A sputtered or ALD film isn't made so, and its structure may differ.", "known_errors": "An initial-state shift can have the wrong sign beside a defect: in our first 450 or so defects, r²SCAN's hole added 0.4 to 1.0 eV at a hydroxyl, and took 0.3 to 1.0 eV from a metal with trapped electrons, 0.2 ± 0.1 from a hydride's metal and 0.1 ± 0.2 from an O beside a vacancy. Beside a charged defect that was alone, with no free carriers, the shifts would be roughly 0.2 eV higher for each positive charge and lower for each negative one, which can be 100% of them, and that isn't added. The few drawn atoms leave the zero of the shifts with a hole unsure by about 0.04 eV, or 8% of a shift of 0.5 eV. In five defects' cells, a cutoff of 600 eV or four k-points moved r²SCAN's shifts by at most 0.01 eV, or 2% of their mean size. Between gases, such shifts were within about 5% of those of PySCF with all electrons, though each metal had only two or three gases. No larger cell was tried, and no second code has repeated a film.", "lab_check": "Against hydroxyls' measured O 1s shifts in eight crystalline hydroxides and oxyhydroxides, r²SCAN's were 14% (0.16 eV) off on average, mostly too small, which passes our bar of 25%. LAK's and HSE06's were 12% off. In amorphous InGaZnO₄, ZnGa₂O₄ and ZnAl₂O₄, seven separations of O 1s from a metal's line, less the same in that metal's own oxide, were 92% (0.23 eV) off in r²SCAN, which misses that bar, though the sources themselves scatter by 0.1 to 0.3 eV. The shifts of metal–metal bonds in GaSe and InSe had the right sign and were 33% too small, but are too few for a test. No shift at a vacancy or a hydride was checked.", "series": "XPS shifts: single H atoms in oxygen vacancies in amorphous In–Ga oxide (In:Ga = 2:1)", "cell": {"name": "cell 8, site 99", "atoms_with_no_defect": "In48 Ga24 O108", "side_Å": 13.11, "film's_density_g/cm³": 6.44}, "charge": "−1", "hydrogen_is": "H on metal", "metals_about_the_vacant_site_in_the_perfect_film": "In2Ga2", "atoms_within_4_Å_of_the_defect_or_described_below,_by_their_numbers_in_this_cell,_xyz_in_Å": "the vacant site: -1.03 -0.11 -0.40; H 179: 0.00 0.00 0.00; Ga 62: 0.43 -1.16 0.89; In 27: -1.96 -1.11 -1.23; In 16: -1.79 1.50 0.42; O 94: 1.81 1.04 -1.17; O 120: -0.54 -0.22 -2.89; O 176: 0.08 2.09 1.50; O 127: -0.47 2.31 -1.10; Ga 48: 1.23 2.27 0.08; O 140: 1.93 -1.82 0.09; O 78: 0.45 -0.61 2.71; O 173: -0.92 -2.40 1.24; Ga 60: 0.58 1.26 -2.56; O 111: -0.67 -2.91 -1.58; O 86: -3.92 1.67 0.07; O 122: -3.37 -0.78 -2.87; O 174: -2.16 1.17 2.63; O 119: -3.30 -2.74 -0.50; Ga 51: -0.24 1.45 3.24; O 156: 2.95 1.57 1.45; In 33: 3.12 -0.42 -1.95; In 2: -4.42 0.67 -1.77; O 77: -3.08 1.93 -2.89; In 46: 1.41 -3.36 -1.30; In 45: 2.46 -0.04 3.09; In 13: -2.12 0.56 -4.16", "about_this_form": ["A wider search in r²SCAN has since found a lower form at this site and charge.", "In r²SCAN this form's highest filled level lies over the conduction edge or within 0.3 eV of it, so in a larger cell the band may take its electrons.", "Its H is bonded as at charge +1, and metals nearby trap the two further electrons. Except in Ga-rich films with no In, such forms nearly always lie over their site's form at +1 in HSE06, even with the Fermi level at the conduction edge.", "The film doesn't go back once this defect is undone, so its changes include a lasting rearrangement."], "atoms": [{"line": "O 1s of atom 122", "is": "the most changed O within 4 Å", "neighbours_(and_how_many_O_each_metal_has)": "In at 2.11 Å (6 O), In at 2.18 Å (4 O), In at 2.24 Å (5 O), In at 2.52 Å (7 O)", "from_the_defect_Å": 3.46, "in_the_perfect_film": "In at 2.00 Å (5 O), In at 2.04 Å (6 O), In at 2.19 Å (6 O)", "moved_from_there_Å": 0.78, "initial-state_shift_in_r²SCAN_eV": -0.74, "of_which_the_change_from_the_perfect_film_eV": -0.51, "shift_with_the_hole_eV": {"r²SCAN": -1.21, "LAK": -1.27, "HSE06": -1.28}}, {"line": "Ga 2p of atom 62", "is": "the nearest metal to an H on metal", "neighbours": "O at 1.82, 1.86 and 1.90 Å; H at 1.53 Å; nearest metal In at 3.00 Å", "from_the_defect_Å": 1.53, "in_the_perfect_film": "O at 1.82, 1.85, 1.85 and 1.91 Å; nearest metal In at 3.08 Å", "moved_from_there_Å": 0.41, "initial-state_shift_in_r²SCAN_eV": -0.26, "of_which_the_change_from_the_perfect_film_eV": -0.22, "shift_with_the_hole_eV": {"r²SCAN": -0.56, "LAK": -0.61, "HSE06": -0.64}}, {"line": "In 3d of atom 27", "is": "a metal with a share of the trapped electrons", "neighbours": "O at 2.18, 2.24, 2.25 and 2.36 Å; nearest metal In at 3.08 Å", "from_the_defect_Å": 1.6, "in_the_perfect_film": "O at 2.04, 2.13, 2.17, 2.18, 2.20 and 2.38 Å; nearest metal Ga at 3.04 Å", "moved_from_there_Å": 0.68, "s_electrons_gained_in_r²SCAN": 0.17, "initial-state_shift_in_r²SCAN_eV": 0.03, "of_which_the_change_from_the_perfect_film_eV": 0.12, "shift_with_the_hole_eV": {"r²SCAN": -0.74, "LAK": -0.76, "HSE06": -0.85}}, {"line": "In 3d of atom 16", "is": "a metal with a share of the trapped electrons", "neighbours": "O at 2.17, 2.17, 2.24, 2.27 and 2.33 Å; H at 2.38 Å; nearest metal In at 3.09 Å", "from_the_defect_Å": 1.96, "in_the_perfect_film": "O at 2.07, 2.11, 2.14, 2.17, 2.17 and 2.23 Å; nearest metal Ga at 3.03 Å", "moved_from_there_Å": 0.24, "s_electrons_gained_in_r²SCAN": 0.05, "initial-state_shift_in_r²SCAN_eV": 0.18, "of_which_the_change_from_the_perfect_film_eV": 0.58, "shift_with_the_hole_eV": {"r²SCAN": -0.44, "LAK": -0.49, "HSE06": -0.54}}], "other_atoms_within_4_Å": {"columns": "the atom (and its neighbours), its distance from the defect in Å, its initial-state shift in r²SCAN, and the change in that from the perfect film, in eV", "rows": ["O 94 (InGa2) 2.39 -0.22 -0.38", "O 120 (In2Ga2) 2.54 0.36 -0.04", "O 176 (InGa2) 2.57 -0.27 -0.34", "O 127 (In2Ga2, was In2Ga) 2.57 -0.24 -0.12", "Ga 48 (5 O, was 4 O) 2.58 -0.15 -0.25", "O 140 (In2Ga) 2.65 -0.34 -0.15", "O 78 (In2Ga2) 2.81 0.41 -0.37", "O 173 (In2Ga) 2.83 -0.19 0.01", "Ga 60 (5 O) 2.91 -0.22 -0.31", "O 111 (In3Ga) 3.06 -0.02 -0.20", "O 86 (In3Ga) 3.43 0.07 0.13", "O 174 (In2Ga2) 3.48 0.26 0.05", "O 119 (In3Ga) 3.49 -0.15 -0.30", "Ga 51 (6 O) 3.56 0.01 -0.10", "O 156 (InGa3, was Ga3) 3.64 0.67 0.00", "In 33 (6 O) 3.71 0.01 -0.23", "In 2 (6 O, was 5 O) 3.74 -0.39 -0.23", "O 77 (In3, was In2Ga) 3.82 -0.32 0.23", "In 46 (6 O) 3.87 -0.44 -0.02", "In 45 (5 O) 3.95 0.24 -0.34", "In 13 (5 O, was 6 O) 3.97 0.01 0.01"]}, "initial-state_shifts_in_r²SCAN_of_the_cell's_107_O": {"mean_change_from_the_perfect_film_of_the_14_within_4_Å_eV": -0.14, "greatest_eV": {"here": 0.83, "at_the_same_sites_in_the_perfect_film": 0.8}, "number_over_+0.8_eV": {"here": 1, "at_the_same_sites_in_the_perfect_film": 1}}, "rough_addition_to_the_shifts_beside_the_defect_if_it_were_alone,_with_no_background_or_free_carriers,_as_a_point_charge_in_the_film's_calculated_static_permittivity_eV": -0.17, "mean_seconds_for_one_hole_on_16_vCPUs,_with_the_last_two_starting_from_r²SCAN's_orbitals": {"the start in PBEsol": 283, "r²SCAN": 504, "LAK": 636, "HSE06": 2566}, "run_times": ["r²SCAN ground state, with core levels and field gradients, in VASP, 2 runs (180 atoms): 478 to 670 s each on 16 vCPUs (Intel Xeon).", "single points with a core hole in r²SCAN, then LAK, then HSE06, in VASP, 4 runs (180 atoms): 3,267 to 4,736 s each on 16 vCPUs (AMD EPYC, Intel Xeon).", "LAK ground state, with core levels and field gradients, in VASP (180 atoms): 1,073 s on 16 vCPUs (AMD EPYC).", "HSE06 ground state, with core levels and field gradients, in VASP (180 atoms): 3,842 s on 16 vCPUs (AMD EPYC)."]}